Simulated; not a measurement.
{"series": "Guests put into the same voids of amorphous Zr₄₁Si₁₁N₄₈, in which only the guest changes", "guest": "Y", "host": "amorphous Zr₄₁Si₁₁N₄₈", "what": "One extra Y atom, put in turn into each cell's roomiest void and the roomiest that lies 4.5 Å or more from that, and the lowest way that was found out of the place in which it comes to rest. That can be the site of a host atom, which it has pushed away. These are single hops, often uphill or with neighbours moving too, and not a path across the film.", "method": "Plane-wave PAW DFT in our DFT code, in neutral cells at the host's own lattice, with a Gaussian smearing of 0.1 eV and no vibrational terms. r²SCAN relaxed the atoms to about 0.025 eV/Å, and ran climbing-image elastic bands to 0.06, at the one k-point (¼, ¼, ¼) and without the program's default test that a top has only one unstable direction. Its energies are single points with a search for lower electronic states, on a shifted 2×2×2 mesh, with a smooth cutoff centred on 510 eV, and are extrapolated to no smearing. PBEsol and RPBE have the same structures, scaled to the host's volume in that functional, with no relaxation or search of their own, so a very low barrier can come out negative. They start from r²SCAN's state, or for a foreign guest from V to Ni afresh, with a moment on it.", "search": "The learned potential PET-MAD-S 1.6 let the guest fall, up to six times, to any lower state that it found within 2 Å or behind a barrier under 0.3 eV. It then pulled it in up to 16 directions until it rested in a well 2 Å or more away, and relaxed up to six of those paths. r²SCAN ran up to four of the lowest. From r²SCAN's start, another learned potential then made bands to up to 32 points around the guest, and r²SCAN ran up to three of the lowest. Where r²SCAN met a lower start, both searches proposed again from there, for up to six rounds in all. r²SCAN's lowest band from the last start that moves the guest 1.8 Å or more is given, with any that ends in a well preferred.", "definitions": "The solution energy is the cell's with the guest, less the host's and that of an atom of the guest's element. Where the host relaxed to a lower state once the guest was taken out, that state is the reference (host_settled_by_eV). The barrier is the path's top over its start, and the top over the element is the sum of those two. Any settling of the glass along the path counts in its top and end. Where the guest's resting place includes the chief moves of a still lower state, which the same cell reached once a guest was taken out in another run, that one is the reference (host_settled_in_another_run_by_eV). An element's reference is its crystal, relaxed in each functional: hexagonal close-packed Y (μB an atom: 0.7 in r²SCAN, though the real metal is no magnet). A rate is (kT/h) exp(−barrier/kT), with that prefactor assumed, for a guest that is already at the start. It ignores the hop back, and so is no rate of diffusion. Neighbours lie within 0.45 Å of the sum of the two covalent radii. Charges and volumes are Bader's, and are null where the program warned of unstable basins at or beside the guest, and for Be, whose charges proved erratic. Moments are Hirshfeld's, and in a host that is otherwise no magnet a small one on the cell alone may be an artefact. atoms_near lists those within 3.6 Å of the guest, by their x, y and z from it in Å. band is at the one k-point, and gives each image's distance of the guest from its start in Å, and its energy in eV. Of the other bands, an unfinished one was usually stopped as too high, so its top is no saddle, and one to no well ends under 0.05 eV below its top. band's_warnings are the program's own codes. estimated_change_at_a_relaxed_volume_eV comes from the pressures and the bulk modulus, and isn't included in any value.", "lab_check": "This missed its check. It rests on three loose measurements of Cu's activation energy, with a mark of 25% on average. The last probably includes the energy of solution, and our mean top over the element is 58% under it. We found no value that we could use for amorphous Ta–N, Ta–Si–N, Ti–Si–N, W–N or a carbide. In 32 scored cases in metallic glasses the same barrier was on average 53% off, and too low in all. So these single hops' barriers and rates shouldn't be taken for those of long-range diffusion. No solution energy was checked.", "known_errors": "Sites differ, so in nitrides and carbides a case's mean solution energy has a standard error of about 0.24 eV (34% of its typical size), and its mean barrier one of 0.23 eV (18%). In other hosts those are 0.16 eV (26%) and 0.18 eV (16%). A missed path leaves a barrier too high, and a missed site leaves a solution energy too high and usually its barrier too low. A settling of the glass that no run exposed counts as binding, and leaves a solution energy too low. The later rounds of the search lowered the first round's top by over 0.1 eV in 161 of 791 voids. In 5% of hops the motion across the top is chiefly the host's, so the barrier of the guest's own step may differ. In 15 cases, a search twice as hard from another seed moved 90 solution energies by a mean of 0.24 eV (31% of their mean size): 22 down and 14 up by over 0.1 eV, and at worst by 2.0. It moved 88 barriers by a mean of 0.29 eV (22% of their mean size): 22 down and 24 up by over 0.1 eV, and at worst by 2.5. It moved those 15 cases' mean barriers by a mean of 0.16 eV (12% of their mean size). Going from the one k-point to the mesh moved 1309 barriers of voids and vacancies by a mean of 0.05 eV (5% of their mean size), and a 3×3×3 mesh then moved 16 voids' barriers by a mean of 0.02 eV (1% of their mean size). VASP's r²SCAN, on the same structures, differed from 23 barriers by a mean of 0.005 eV (0.5% of their mean size). The test of a top's order left 13 voids' barriers unchanged, 12 of them in metallic glasses. Three more, in trial cells of nitrides, gave no comparison, as the repeat found a lower start. No larger cell was tried.", "the_host": {"cells": "3 periodic cells with no surface, chosen from four or five for a low energy and no strong Bragg peak, though so small a cell can be partly ordered or demixed. Learned potentials quenched them from the melt (NEP89, under 1 GPa, at about 100 and 500 K/ps; PET-MAD-S 1.6 at about 200 K/ps), with springs to keep hot anions from pairing. The learned PET-MAD-S 1.6 annealed each briefly and kept whichever of 430 or more local disturbances, swaps of unlike atoms among them, lowered it, and r²SCAN relaxed it to about zero stress. Such a glass can still settle further, and a deposited film can be more porous, less pure or crystalline.", "atoms_in_a_cell": {"N": 54, "Si": 12, "Zr": 46}, "in_r²SCAN_without_spin": {"density_g_cm3": 5.44, "one_cell's_rough_bulk_modulus_GPa": 140, "states_at_the_Fermi_level_per_eV_and_atom": 0.15}}, "over_the_voids": {"solution_energy_eV": {"count": 6, "mean": {"r²SCAN": -0.99, "PBEsol": -1.48, "RPBE": -0.79}, "r²SCAN's_range": [-2.13, -0.02], "r²SCAN's_standard_error": 0.31, "methods'_agreement_beyond_0.05_eV": {"on_each_member's_sign": {"agree": 5, "disagree": 1}, "on_each_pair's_order": {"agree": 14, "disagree": 0, "too_close_to_tell": 1}}}, "barrier_eV": {"count": 6, "mean": {"r²SCAN": 1.8, "PBEsol": 1.72, "RPBE": 1.63}, "r²SCAN's_range": [1.13, 2.47], "r²SCAN's_standard_error": 0.23, "methods'_agreement_beyond_0.05_eV": {"on_each_member's_sign": {"agree": 6, "disagree": 0}, "on_each_pair's_order": {"agree": 12, "disagree": 1, "too_close_to_tell": 2}}}, "top_over_the_element_eV": {"count": 6, "mean": {"r²SCAN": 0.81, "PBEsol": 0.24, "RPBE": 0.85}, "r²SCAN's_range": [1.74], "r²SCAN's_standard_error": 0.42, "methods'_agreement_beyond_0.05_eV": {"on_each_member's_sign": {"agree": 5, "disagree": 1}, "on_each_pair's_order": {"agree": 13, "disagree": 0, "too_close_to_tell": 2}}}}, "voids": [{"cell": 1, "solution_energy_eV": {"r²SCAN": -0.02, "PBEsol": -0.58, "RPBE": 0.18}, "barrier_eV": {"r²SCAN": 1.76, "PBEsol": 1.74, "RPBE": 1.55}, "top_over_the_element_eV": {"r²SCAN": 1.74, "RPBE": 1.73}, "end_over_start_eV": {"r²SCAN": 0.86, "PBEsol": 0.99, "RPBE": 0.62}, "log10_of_the_hop's_rate_per_s": {"100 °C": {"r²SCAN": -10.9, "PBEsol": -10.6, "RPBE": -8.0, "spread": 2.9}, "400 °C": {"r²SCAN": -0.1, "PBEsol": 0.1, "RPBE": 1.6, "spread": 1.7}}, "in_r²SCAN": {"start's_distance_from_the_void_Å": 1.2, "at_the_start": {"neighbours": {"N": {"count": 5, "shortest_Å": 2.38, "mean_Å": 2.59}, "Si": {"count": 1, "shortest_Å": 3.33, "mean_Å": 3.33}, "Zr": {"count": 10, "shortest_Å": 2.8, "mean_Å": 3.46}}, "charge_e": 1.7, "volume_Å³": 15.1, "moment_μB": 0.0, "atoms_near": "N 0.98 2.00 0.82; N -1.37 1.75 -0.93; N -2.34 -0.16 0.74; N 2.48 -0.76 0.42; Zr -1.52 1.83 1.48; Zr 1.99 -1.42 -1.59; N 0.61 -2.88 -0.83; N -0.26 -2.61 1.86; Zr -2.94 0.21 -1.33; Zr 2.91 1.46 -0.20; Si 1.51 1.55 -2.53; Si 0.31 -0.31 -3.46; Zr -2.09 -1.59 2.34; Zr 0.33 3.44 -0.67; Zr 1.77 -2.67 1.48"}, "host_atoms_displaced_over_1_Å_at_the_start": {}, "rise_in_the_cell's_pressure_on_insertion_GPa": 0.69, "estimated_change_at_a_relaxed_volume_eV": {"solution_energy": -0.02, "barrier": -0.04}, "at_the_top": {"neighbours": {"N": {"count": 5, "shortest_Å": 2.25, "mean_Å": 2.32}, "Zr": {"count": 8, "shortest_Å": 2.93, "mean_Å": 3.22}}, "charge_e": 1.83, "volume_Å³": 14.0, "moment_μB": 0.0, "cell's_moment_μB": 1.0}, "moving_most_across_the_top": "Zr, 3.2 Å from the guest", "at_the_end": {"neighbours": {"N": {"count": 5, "shortest_Å": 2.21, "mean_Å": 2.3}, "Zr": {"count": 10, "shortest_Å": 2.98, "mean_Å": 3.45}}, "charge_e": 1.89, "volume_Å³": 13.7, "moment_μB": 0.0}, "jump_Å": 2.47, "neighbours_left_behind": 8, "other_atoms_that_moved_over_1_Å": ["Zr 1.9", "Zr 1.0"], "band": [[0.0, 0.0], [0.4, 0.3], [1.0, 0.52], [1.4, 0.86], [1.9, 1.27], [2.1, 1.76], [2.3, 1.64], [2.4, 1.39], [2.4, 0.85], [2.4, 0.81], [2.5, 0.78]], "other_bands'_tops_eV": ["1.78", "1.91", "1.91"], "moved_with_spin": false, "rise_in_the_cell's_pressure_from_start_to_top_GPa": 0.56}}, {"cell": 1, "solution_energy_eV": {"r²SCAN": -0.27, "PBEsol": -0.68, "RPBE": -0.12}, "barrier_eV": {"r²SCAN": 1.9, "PBEsol": 1.7, "RPBE": 1.83}, "top_over_the_element_eV": {"r²SCAN": 1.63, "PBEsol": 1.01, "RPBE": 1.71}, "end_over_start_eV": {"r²SCAN": 1.6, "PBEsol": 1.54, "RPBE": 1.53}, "log10_of_the_hop's_rate_per_s": {"100 °C": {"r²SCAN": -12.8, "PBEsol": -10.0, "RPBE": -11.8, "spread": 2.8}, "400 °C": {"r²SCAN": -1.1, "PBEsol": 0.4, "RPBE": -0.5, "spread": 1.5}}, "host_settled_by_eV": {"r²SCAN": 0.08}, "in_r²SCAN": {"start's_distance_from_the_void_Å": 2.0, "at_the_start": {"neighbours": {"N": {"count": 4, "shortest_Å": 2.23, "mean_Å": 2.5}, "Si": {"count": 2, "shortest_Å": 2.89, "mean_Å": 2.96}, "Zr": {"count": 7, "shortest_Å": 3.09, "mean_Å": 3.45}}, "charge_e": 1.73, "volume_Å³": 15.8, "moment_μB": 0.0, "atoms_near": "N 1.09 1.39 1.36; N -0.63 -1.59 -1.69; N 1.56 -1.70 0.86; Si -1.93 -0.64 2.05; N -2.66 0.12 -1.18; Si -1.65 -0.49 -2.50; Zr 2.94 -0.86 -0.45; Zr -2.30 -2.18 -0.26; Zr -0.62 2.59 1.90; Zr 0.19 -2.54 2.32; Zr 2.28 2.74 0.29"}, "host_atoms_displaced_over_1_Å_at_the_start": {"Zr": 2}, "rise_in_the_cell's_pressure_on_insertion_GPa": 1.62, "estimated_change_at_a_relaxed_volume_eV": {"solution_energy": -0.1, "barrier": 0.05}, "at_the_top": {"neighbours": {"N": {"count": 6, "shortest_Å": 2.36, "mean_Å": 2.57}, "Si": {"count": 1, "shortest_Å": 2.76, "mean_Å": 2.76}, "Zr": {"count": 8, "shortest_Å": 2.9, "mean_Å": 3.24}}, "charge_e": 1.59, "volume_Å³": 14.6, "moment_μB": 0.3, "cell's_moment_μB": 1.0, "moment's_size_in_each_method_μB": {"r²SCAN": 0.3, "PBEsol": 0.0, "RPBE": 0.0}, "atoms_near": "N 1.34 -0.43 1.89; N 1.86 1.27 -1.00; N -2.21 -1.27 -0.45; N 0.58 2.17 1.36; N -0.74 -0.47 -2.48; N 0.19 -2.64 -0.71; Si -1.07 -1.92 -1.67; Zr 2.05 -1.98 0.57; Zr -0.42 0.83 2.79; Zr 2.66 1.18 1.05; Zr 0.78 0.95 -2.84; Zr -2.44 0.67 -1.79; N -2.68 1.97 0.02; Zr -3.11 -0.06 1.19; N -0.76 2.44 -2.23; Zr 0.84 3.27 -0.61"}, "moving_most_across_the_top": "the guest", "at_the_end": {"neighbours": {"N": {"count": 7, "shortest_Å": 2.36, "mean_Å": 2.6}, "Si": {"count": 1, "shortest_Å": 3.04, "mean_Å": 3.04}, "Zr": {"count": 9, "shortest_Å": 2.92, "mean_Å": 3.29}}, "charge_e": 1.63, "volume_Å³": 14.2, "moment_μB": 0.0}, "jump_Å": 2.44, "neighbours_left_behind": 6, "other_atoms_that_moved_over_1_Å": ["Zr 1.6"], "band": [[0.0, 0.0], [0.2, 0.18], [0.7, 0.62], [1.0, 1.19], [1.3, 1.66], [1.5, 1.8], [1.8, 1.89], [2.3, 1.71], [2.4, 1.62]], "other_bands'_tops_eV": ["3.39 (unfinished)", "3.57 (unfinished)", "3.99 (unfinished)"], "moved_with_spin": false, "rise_in_the_cell's_pressure_from_start_to_top_GPa": -0.5}}, {"cell": 2, "solution_energy_eV": {"r²SCAN": -1.21, "PBEsol": -1.67, "RPBE": -1.01}, "barrier_eV": {"r²SCAN": 2.35, "PBEsol": 2.58, "RPBE": 2.17}, "top_over_the_element_eV": {"r²SCAN": 1.14, "PBEsol": 0.91}, "end_over_start_eV": {"r²SCAN": 1.46, "PBEsol": 1.34, "RPBE": 1.39}, "log10_of_the_hop's_rate_per_s": {"100 °C": {"r²SCAN": -18.8, "PBEsol": -21.9, "RPBE": -16.4, "spread": 5.5}, "400 °C": {"r²SCAN": -4.4, "PBEsol": -6.2, "RPBE": -3.1, "spread": 3.1}}, "in_r²SCAN": {"start's_distance_from_the_void_Å": 0.3, "at_the_start": {"neighbours": {"N": {"count": 4, "shortest_Å": 2.33, "mean_Å": 2.54}, "Si": {"count": 3, "shortest_Å": 2.68, "mean_Å": 2.98}, "Zr": {"count": 9, "shortest_Å": 3.01, "mean_Å": 3.53}}, "charge_e": 1.72, "volume_Å³": 14.5, "moment_μB": 0.0}, "host_atoms_displaced_over_1_Å_at_the_start": {}, "rise_in_the_cell's_pressure_on_insertion_GPa": 0.99, "estimated_change_at_a_relaxed_volume_eV": {"solution_energy": -0.03, "barrier": -0.13}, "at_the_top": {"neighbours": {"N": {"count": 3, "shortest_Å": 2.25, "mean_Å": 2.3}, "Si": {"count": 2, "shortest_Å": 2.63, "mean_Å": 2.66}, "Zr": {"count": 7, "shortest_Å": 3.15, "mean_Å": 3.47}}, "charge_e": 1.74, "volume_Å³": 15.0, "moment_μB": 0.1, "cell's_moment_μB": 0.3}, "moving_most_across_the_top": "the guest", "at_the_end": {"neighbours": {"N": {"count": 4, "shortest_Å": 2.24, "mean_Å": 2.47}, "Si": {"count": 4, "shortest_Å": 2.65, "mean_Å": 2.99}, "Zr": {"count": 8, "shortest_Å": 3.0, "mean_Å": 3.49}}, "charge_e": 1.76, "volume_Å³": 14.2, "moment_μB": 0.0, "cell's_moment_μB": 0.9}, "jump_Å": 4.08, "neighbours_left_behind": 11, "other_atoms_that_moved_over_1_Å": ["Si 2.4", "N 2.1"], "band": [[0.0, 0.0], [0.5, 0.57], [1.2, 1.19], [1.7, 1.5], [2.1, 1.86], [2.5, 2.11], [2.8, 2.19], [3.2, 2.34], [3.6, 2.0], [4.0, 1.43], [4.1, 1.36]], "other_bands'_tops_eV": ["2.43", "3.19 (unfinished)", "3.46 (unfinished)"], "moved_with_spin": false, "rise_in_the_cell's_pressure_from_start_to_top_GPa": 1.16}}, {"cell": 2, "solution_energy_eV": {"r²SCAN": -0.98, "PBEsol": -1.26, "RPBE": -0.85}, "barrier_eV": {"r²SCAN": 1.13, "PBEsol": 1.08, "RPBE": 1.11}, "top_over_the_element_eV": {"r²SCAN": 0.15, "PBEsol": -0.18, "RPBE": 0.26}, "end_over_start_eV": {"r²SCAN": 1.05, "PBEsol": 0.96, "RPBE": 0.96}, "log10_of_the_hop's_rate_per_s": {"100 °C": {"r²SCAN": -2.4, "PBEsol": -1.7, "RPBE": -2.1, "spread": 0.7}, "400 °C": {"r²SCAN": 4.7, "PBEsol": 5.1, "RPBE": 4.8, "spread": 0.4}}, "in_r²SCAN": {"start's_distance_from_the_void_Å": 1.3, "at_the_start": {"neighbours": {"N": {"count": 5, "shortest_Å": 2.2, "mean_Å": 2.5}, "Si": {"count": 2, "shortest_Å": 2.81, "mean_Å": 3.09}, "Zr": {"count": 9, "shortest_Å": 2.93, "mean_Å": 3.53}}, "charge_e": 1.88, "volume_Å³": 14.2, "moment_μB": 0.0, "cell's_moment_μB": 0.5, "atoms_near": "N -1.26 -0.64 -1.68; N 1.30 1.74 -0.59; N -2.16 1.05 0.97; N 1.33 -2.35 -0.07; N -1.49 -2.19 0.81; Si 0.24 -0.45 2.76; Zr -0.52 -2.64 -1.14; Zr -0.52 2.07 2.45; Zr -3.20 -0.32 -0.98; Si 1.73 1.69 -2.35; Zr 2.82 -1.49 1.33; Si 1.15 3.34 0.10; Zr -2.14 2.80 -0.46"}, "host_atoms_displaced_over_1_Å_at_the_start": {"N": 1, "Si": 1}, "rise_in_the_cell's_pressure_on_insertion_GPa": 1.63, "estimated_change_at_a_relaxed_volume_eV": {"solution_energy": -0.09, "barrier": -0.03}, "at_the_top": {"neighbours": {"N": {"count": 5, "shortest_Å": 2.12, "mean_Å": 2.58}, "Si": {"count": 3, "shortest_Å": 2.92, "mean_Å": 2.97}, "Zr": {"count": 6, "shortest_Å": 2.94, "mean_Å": 3.51}}, "charge_e": 1.9, "volume_Å³": 15.3, "moment_μB": 0.0, "atoms_near": "N -1.05 -1.75 -0.56; N 2.00 0.78 0.27; N -0.04 2.04 1.64; Si 2.42 0.74 -1.47; Zr -2.09 1.90 0.82; Si 1.56 2.29 1.10; N -2.83 0.72 -0.70; N -2.11 0.02 2.14; Si 0.41 0.87 -2.86; Zr -2.95 -1.35 0.22; Zr -0.21 -3.56 0.06; Zr -0.25 0.87 3.45; N 1.10 -2.82 -1.92"}, "moving_most_across_the_top": "the guest", "at_the_end": {"neighbours": {"N": {"count": 4, "shortest_Å": 2.1, "mean_Å": 2.47}, "Si": {"count": 3, "shortest_Å": 2.74, "mean_Å": 2.9}, "Zr": {"count": 7, "shortest_Å": 2.92, "mean_Å": 3.6}}, "charge_e": 1.84, "volume_Å³": 15.3, "moment_μB": 0.0}, "jump_Å": 2.09, "neighbours_left_behind": 9, "other_atoms_that_moved_over_1_Å": [], "band": [[0.0, 0.0], [0.3, 0.12], [0.6, 0.3], [1.0, 0.83], [1.6, 1.13], [1.9, 1.09], [2.1, 1.06]], "other_bands'_tops_eV": ["1.14", "1.22", "5.88 (unfinished)"], "moved_with_spin": false, "rise_in_the_cell's_pressure_from_start_to_top_GPa": 0.26}}, {"cell": 3, "doubts": ["Some of these results are doubtful; see the notes after them."], "solution_energy_eV": {"r²SCAN": -2.13, "PBEsol": -2.53, "RPBE": -1.87}, "end_over_start_eV": {"PBEsol": 0.75, "RPBE": 0.98}, "log10_of_the_hop's_rate_per_s": {"100 °C": {"r²SCAN": -2.8, "PBEsol": 0.1, "RPBE": -1.0, "spread": 2.9}, "400 °C": {"r²SCAN": 4.4, "PBEsol": 6.1, "RPBE": 5.5, "spread": 1.7}}, "host_settled_in_another_run_by_eV": {"r²SCAN": 0.33}, "in_r²SCAN": {"start's_distance_from_the_void_Å": 1.0, "at_the_start": {"neighbours": {"N": {"count": 5, "shortest_Å": 2.24, "mean_Å": 2.49}, "Si": {"count": 3, "shortest_Å": 2.7, "mean_Å": 2.88}, "Zr": {"count": 7, "shortest_Å": 3.19, "mean_Å": 3.64}}, "charge_e": 1.92, "volume_Å³": 14.4, "moment_μB": 0.0, "atoms_near": "N -1.33 -0.40 -1.75; N 1.79 -0.23 -1.46; N -1.39 0.36 2.01; N -0.48 -2.09 1.39; Si -0.24 -0.81 2.57; Si 1.19 2.59 -0.07; N 1.35 -0.13 2.55; Si 2.90 0.86 -0.60; Zr 0.37 -0.72 -3.08; Zr -2.71 -1.65 -0.93; Zr -0.72 2.36 2.35"}, "host_atoms_displaced_over_1_Å_at_the_start": {"Zr": 3}, "rise_in_the_cell's_pressure_on_insertion_GPa": 0.91, "estimated_change_at_a_relaxed_volume_eV": {"solution_energy": -0.01, "barrier": 0.01}, "at_the_top": {"neighbours": {"N": {"count": 4, "shortest_Å": 2.22, "mean_Å": 2.37}, "Si": {"count": 3, "shortest_Å": 2.81, "mean_Å": 3.15}, "Zr": {"count": 9, "shortest_Å": 3.2, "mean_Å": 3.51}}, "charge_e": 1.89, "volume_Å³": 13.9, "moment_μB": 0.0}, "moving_most_across_the_top": "Zr, 6.0 Å from the guest", "at_the_end": {"neighbours": {"N": {"count": 4, "shortest_Å": 2.21, "mean_Å": 2.42}, "Si": {"count": 3, "shortest_Å": 2.82, "mean_Å": 3.09}, "Zr": {"count": 9, "shortest_Å": 3.29, "mean_Å": 3.56}}, "charge_e": 1.9, "volume_Å³": 14.2, "moment_μB": 0.0}, "jump_Å": 2.33, "neighbours_left_behind": 7, "other_atoms_that_moved_over_1_Å": ["Zr 2.2", "Zr 1.2"], "band": [[0.0, 0.0], [0.4, 0.14], [1.1, 0.49], [1.8, 1.01], [2.1, 1.03], [2.2, 1.02], [2.2, 0.97], [2.3], [2.3, 1.17], [2.3, 1.24], [2.3, 1.2]], "band's_warnings": ["neb_end_point"], "other_bands'_tops_eV": ["2.10 (unfinished)", "4.97 (unfinished)"], "moved_with_spin": false, "rise_in_the_cell's_pressure_from_start_to_top_GPa": -0.29}, "notes_on_the_results": {"doubts": ["The motion across the top is chiefly that of other atoms, so the barrier of the hopping atom's own step may differ."]}}, {"cell": 3, "solution_energy_eV": {"r²SCAN": -1.33, "PBEsol": -2.17, "RPBE": -1.06}, "barrier_eV": {"r²SCAN": 2.47, "PBEsol": 2.28, "RPBE": 2.11}, "top_over_the_element_eV": {"r²SCAN": 1.14, "PBEsol": 0.11}, "end_over_start_eV": {"r²SCAN": 2.4, "PBEsol": 2.26, "RPBE": 2.06}, "log10_of_the_hop's_rate_per_s": {"100 °C": {"r²SCAN": -20.5, "PBEsol": -18.0, "RPBE": -15.6, "spread": 4.9}, "400 °C": {"r²SCAN": -5.3, "PBEsol": -4.0, "RPBE": -2.7, "spread": 2.6}}, "in_r²SCAN": {"start's_distance_from_the_void_Å": 0.8, "at_the_start": {"neighbours": {"N": {"count": 4, "shortest_Å": 2.2, "mean_Å": 2.39}, "Si": {"count": 1, "shortest_Å": 2.91, "mean_Å": 2.91}, "Zr": {"count": 10, "shortest_Å": 3.13, "mean_Å": 3.54}}, "charge_e": 1.84, "volume_Å³": 14.4, "moment_μB": 0.0}, "host_atoms_displaced_over_1_Å_at_the_start": {"N": 5, "Zr": 2}, "rise_in_the_cell's_pressure_on_insertion_GPa": 0.39, "estimated_change_at_a_relaxed_volume_eV": {"solution_energy": 0.0, "barrier": -0.05}, "at_the_top": {"neighbours": {"N": {"count": 4, "shortest_Å": 2.16, "mean_Å": 2.37}, "Si": {"count": 1, "shortest_Å": 3.17, "mean_Å": 3.17}, "Zr": {"count": 8, "shortest_Å": 3.16, "mean_Å": 3.43}}, "charge_e": 1.89, "volume_Å³": 15.3, "moment_μB": 0.0, "cell's_moment_μB": 0.3, "atoms_near": "N 1.15 0.50 -1.77; N -1.55 0.01 1.73; N 1.34 -1.30 1.44; N -1.96 1.29 -1.18; N 2.04 2.22 0.55; Zr -3.13 0.13 0.38; Si -1.98 -2.47 0.22; Zr 2.68 0.57 1.66; Zr -0.50 -1.72 2.66; Zr -0.34 1.41 -2.91; Zr 1.71 -3.03 0.27; Zr -0.89 1.76 2.90; N 1.21 1.09 3.15"}, "moving_most_across_the_top": "the guest", "at_the_end": {"neighbours": {"N": {"count": 5, "shortest_Å": 2.16, "mean_Å": 2.41}, "Zr": {"count": 9, "shortest_Å": 3.05, "mean_Å": 3.43}}, "charge_e": 1.88, "volume_Å³": 14.7, "moment_μB": 0.0}, "jump_Å": 3.2, "neighbours_left_behind": 10, "other_atoms_that_moved_over_1_Å": ["Zr 1.9", "Si 1.3", "N 1.0"], "band": [[0.0, 0.0], [0.1, -0.03], [1.0, 0.23], [1.3, 0.37], [1.2, 1.26], [1.3, 1.27], [1.6, 1.55], [1.8, 1.64], [2.2, 2.07], [2.8, 2.47], [3.2, 2.4]], "other_bands'_tops_eV": ["3.04", "3.36 (unfinished)", "3.86 (unfinished)", "4.21 (unfinished)", "3.67 (unfinished)", "4.22 (unfinished)"], "moved_with_spin": false, "rise_in_the_cell's_pressure_from_start_to_top_GPa": 0.86}}], "run_times": ["a search for paths on the learned potential PET-MAD-S 1.6 (113 atoms): 3,322 s on 16 vCPUs (Intel Xeon).", "r²SCAN relaxations and elastic bands in our DFT code, for a guest in a void, 16 runs (113 atoms): 21 to 126 s each on one H100.", "searches for saddles and their ends with a learned potential, and not DFT, 8 runs (113 atoms): 9 to 53 s each on one shared H100.", "a search for paths on the learned potential PET-MAD-S 1.6, 2 runs (113 atoms): 1,430 to 2,844 s each on 4 vCPUs (AMD EPYC).", "searches for lower electronic states, and single points in r²SCAN, PBEsol and RPBE, in our DFT code, 7 runs (112 to 113 atoms): 33 to 138 s each on one H100.", "r²SCAN relaxation of an element's crystal in our DFT code (2 atoms): 22 s on 8 vCPUs (AMD EPYC).", "PBEsol relaxation of an element's crystal in our DFT code (2 atoms): 14 s on 8 vCPUs (AMD EPYC).", "RPBE relaxation of an element's crystal in our DFT code (2 atoms): 13 s on 8 vCPUs (AMD EPYC).", "searches for lower electronic states, and single points in r²SCAN, PBEsol and RPBE, in our DFT code, 3 runs (112 atoms): 25 to 44 s each on one H200."]}